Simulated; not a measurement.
{"formula": "Y4N2Te2S", "space_group": "C2/m", "property": "Seebeck coefficient against doping and temperature", "of": {"carriers": "electrons"}, "method": {"name": "Boltzmann equation at a constant relaxation time, on HSE06's bands with spin–orbit coupling, as our own script fitted them to its levels and r²SCAN's", "program": "The DFT code and BoltzTraP2 26.3.1", "known_error": "In our only tests with gaps over 1 eV in r²SCAN, on three oxides and TiCoSb, whose gaps reach 2.2 eV, it fell short of all 14 measured coefficients, typically by a third."}, "notes": ["BoltzTraP2 interpolated the bands from 449 k-points that symmetry leaves distinct, and misses further points near the edges by about 1 meV.", "Each mass is that of one parabolic band with as many electrons and the same conductivity or Seebeck coefficient.", "While one sign of carrier conducts, the coefficient depends on how the relaxation time changes with energy, and not on its length. The second set of values has scattering in proportion to the density of states, which in doped crystals missed measurements by more, nearly always falling short, and sometimes had the wrong sign.", "The highest power factor is sought among the dopings of 10¹⁷ to 10²¹ per cm³ that give the coefficient the carriers' own sign, and leave the Fermi level within 0.5 eV of the gap.", "Doping only moves the Fermi level in the static crystal's bands, which is crude at 10²¹ per cm³. Phonon drag and polarons are left out, and whether the crystal can be so doped or so heated isn't calculated."], "caution": "Some of these results are doubtful; see the notes after them.", "values": {"net_doping_per_cm3": [1e+18, 1e+19, 1e+20, 1e+21], "seebeck_coefficient_microvolt_per_K": {"300 K": [-552, -355, -171, -30], "600 K": [-630, -432, -236, -58], "900 K": [-666, -468, -271, -79]}, "seebeck_coefficient_with_scattering_by_density_of_states_microvolt_per_K": {"300 K": [-493, -299, -133, -26], "600 K": [-598, -401, -213, -65], "900 K": [-651, -454, -260, -91]}, "seebeck_coefficient_by_axis_microvolt_per_K": {"best conducting": {"300 K": [-560, -364, -177, -36], "600 K": [-638, -440, -244, -64], "900 K": [-674, -476, -278, -85]}, "second": {"300 K": [-530, -333, -152, 4], "600 K": [-605, -407, -211, -9], "900 K": [-633, -435, -236, -26]}, "third": {"300 K": [-525, -327, -138, 6], "600 K": [-586, -388, -190, -4], "900 K": [-616, -418, -220, -30]}}, "conductivity_over_relaxation_time_1e18_per_ohm_m_s": {"300 K": [0.038, 0.38, 3.6, 28], "600 K": [0.034, 0.34, 3.3, 27], "900 K": [0.031, 0.31, 3.1, 26]}, "conductivity_over_relaxation_time_by_axis_1e18_per_ohm_m_s": {"best conducting": {"300 K": [0.084, 0.84, 8.3, 73], "600 K": [0.08, 0.8, 7.9, 71], "900 K": [0.077, 0.77, 7.6, 69]}, "second": {"300 K": [0.022, 0.22, 1.9, 9.6], "600 K": [0.016, 0.16, 1.5, 8.2], "900 K": [0.013, 0.13, 1.2, 7.0]}, "third": {"300 K": [0.0076, 0.075, 0.65, 1.9], "600 K": [0.0051, 0.05, 0.46, 1.7], "900 K": [0.0038, 0.037, 0.34, 1.6]}}, "undoped_seebeck_coefficient_microvolt_per_K": {"900 K": 121}, "undoped_seebeck_coefficient_with_scattering_by_density_of_states_microvolt_per_K": {"900 K": 350}, "undoped_seebeck_coefficient_by_axis_microvolt_per_K": {"best conducting": {"900 K": 71}, "second": {"900 K": 198}, "third": {"900 K": 562}}, "undoped_conductivity_over_relaxation_time_1e18_per_ohm_m_s": {"900 K": 0.00084}, "undoped_conductivity_over_relaxation_time_by_axis_1e18_per_ohm_m_s": {"best conducting": {"900 K": 0.002}, "second": {"900 K": 0.00038}, "third": {"900 K": 0.00016}}, "undoped_carriers_of_each_sign_per_cm3": {"900 K": 1.2e+16}, "fermi_level_above_the_conduction_band_bottom_eV": {"300 K": [-0.1, -0.04, 0.03, 0.23], "600 K": [-0.26, -0.14, -0.01, 0.22], "900 K": [-0.43, -0.25, -0.06, 0.22]}, "conductivity_mass_in_electron_masses": {"300 K": [0.74, 0.75, 0.78, 1.0], "600 K": [0.83, 0.83, 0.85, 1.0], "900 K": [0.9, 0.9, 0.92, 1.1]}, "seebeck_mass_in_electron_masses": {"300 K": [1.6, 1.6, 1.6, 1.0], "600 K": [1.4, 1.4, 1.4, 0.97], "900 K": [1.3, 1.3, 1.2, 0.91]}, "highest_power_factor_over_relaxation_time_1e10_W_per_m_K2_s": {"300 K": 11, "600 K": 21, "900 K": 28}, "doping_at_that_power_factor_per_cm3": {"300 K": 1e+20, "600 K": 2e+20, "900 K": 3e+20}, "seebeck_coefficient_at_that_power_factor_microvolt_per_K": {"300 K": -151, "600 K": -170, "900 K": -179}, "gap_of_these_bands_eV": 1.51}, "structure": {"cell": {"a": 13.88, "b": 4.023, "c": 10.491, "beta": 131.75}, "sites": [["Y", "4i", 0.2406, 0, 0.3623], ["Y", "4i", 0.4493, 0, 0.1405], ["N", "4i", 0.3482, 0, 0.6412], ["Te", "4i", 0.1548, 0, 0.7596], ["S", "2a", 0, 0, 0]], "relaxed_in": "r²SCAN", "starting_structure": "a calculated one, made by putting other elements into a structure from the Materials Project or the Crystallography Open Database and relaxing it with the learned potential PET-OMat"}, "ground_state": {"method": "r²SCAN", "program": "dft", "energy_above_hull_meV_per_atom": 2, "magnetic_order": "none"}, "notes_on_the_results": {"notes": ["The bands are r²SCAN's, corrected by a fit to HSE06's own levels at 44 k-points. Near the edges the fit misses a point that is left out of it by about 2 meV, on average.", "The bands have a gap of 1.51 eV, against a gap of 1.12 eV in r²SCAN with spin–orbit coupling.", "Within 0.3 eV of their bottom, the conduction bands have minima at a point near k = (0.65, 0, −0.8) (2 valleys). Here k is in the reciprocal axes of the conventional cell. Valleys with a barrier of under 15 meV between them count as one.", "The undoped values hang on the gap, and the coefficient above all on the assumption that electrons and holes have the same relaxation time. At 900 K they hold only for a perfect crystal, since a real one's defects can outnumber so few carriers. At 300 and 600 K the gap is too wide for the sums to give them.", "The values without an axis are for grains of all orientations side by side. In so low a symmetry the axes are the conductivity's principal ones, which are found anew at each doping and temperature. It can conduct under 5% as well along the third as it does at best, so the coefficient there is of little use.", "The remaining notes are on the crystal's structure and ground state.", "Without spin–orbit coupling, a narrow gap in r²SCAN of a compound of Sb, Te, Hg or Tl can be too wide as well as too narrow."]}, "run_times": {"this_property": ["r²SCAN+SOC single point with band energies, 8 runs (9 atoms, 48 k-points): from 7 s (bands at 3 k-points) to 25 s (bands at 122 k-points) on 16 vCPUs (AMD EPYC), summing to 2.3 min.", "Gaussian-process model of a hybrid's correction to the bands, 3 runs: 1 s each on 4 vCPUs (Intel Xeon), summing to 3 s.", "HSE06+SOC single point with band energies, 2 runs (9 atoms, 24 k-points, light settings): 72 s (bands at 14 k-points) and 90 s (bands at 18 k-points) on 16 vCPUs (AMD EPYC).", "BoltzTraP2, band interpolation and Boltzmann transport (9 atoms, 5 bands, 449 irreducible k-points): 4 s on 4 vCPUs (Intel Xeon).", "BoltzTraP2, band interpolation and search for valleys (9 atoms, 5 bands, 449 irreducible k-points): 3 s on 4 vCPUs (Intel Xeon).", "Together these used 81 vCPU-minutes."]}}